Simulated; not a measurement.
{"formula": "NaYP2O7", "space_group": "P2_1", "property": "orbital make-up of the electronic states", "method": {"name": "r²SCAN, with Löwdin's projections of the states", "program": "our DFT code", "known_error": "In our tests on 61 crystals, our DFT code and VASP agreed within 0.05 eV on a centre and 1 point on a share nine times in ten, but another choice of orbitals often changes a share by 10 to 60% of itself, and typically moves a centre by 0.1 eV, or by 0.3 for an early metal's d and 0.7 for a metal's p."}, "notes": ["Our DFT code projects the states on free atoms' orbitals, made orthogonal by Löwdin's method, and our own script averages over energy, so counts and shares are approximate.", "A shell's centre is the mean energy of the middle 80% of its filled states, over all its element's atoms, and its marks are the means around their 10% and 90% points. Its count includes its share of the bonds, so a formally empty shell has one too.", "What a shell has below the lowest energy that is counted, as in the 2s bands of N, O and F, is left out, so its count can be short.", "Energies are from the valence-band top, and states are counted down to −12 eV. A shell may have gaps between its marks, so its centre is a mean and needn't be a level. Weight in a distant band can pull a mark far out, and the centre too.", "The shares of the highest filled and the lowest empty state are means over any states that are degenerate with them. Those within 0.3 eV can differ, since a flatter band nearby can outweigh that state.", "The d shell of Y is wide enough to take in part of the neighbours' states, so its weight in the filled states can be too high.", "The remaining notes are on the crystal's structure and ground state.", "The gap in r²SCAN is typically 20 to 30% too narrow, by our tests."], "caution": "Some of these results are doubtful; see the notes after them.", "values": {"filled_shells": {"Y 4d": {"electrons_per_atom": 1.1, "centre_eV": -3.26, "lower_mark_eV": -6.0, "upper_mark_eV": -0.8}, "P 3p": {"electrons_per_atom": 1.1, "centre_eV": -4.84, "lower_mark_eV": -8.0, "upper_mark_eV": -2.4}, "O 2p": {"electrons_per_atom": 5.0, "centre_eV": -2.44, "lower_mark_eV": -5.9, "upper_mark_eV": -0.4}}, "shares_within_0.3_eV_of_the_valence_band_top_percent": {"O 2p": 98, "Y 4d": 1, "the rest": 1}, "shares_within_0.3_eV_of_the_conduction_band_bottom_percent": {"Y 4d": 5, "O 2p": 3, "P 3p": 2, "the rest": 90}, "shares_of_the_highest_filled_state_percent": {"O 2p": 98, "Y 4d": 1, "the rest": 1}, "shares_of_the_lowest_empty_state_percent": {"Y 4d": 3, "P 3p": 2, "O 2p": 1, "the rest": 94}}, "structure": {"cell": {"a": 7.081, "b": 5.326, "c": 8.679, "beta": 110.75}, "sites": [["Na", "2a", 0.1647, 0, 0.0526], ["Y", "2a", 0.2069, 0.5043, 0.7518], ["P", "2a", 0.1262, 0.5266, 0.3141], ["P", "2a", 0.4498, 0.478, 0.1887], ["O", "2a", 0.0233, 0.7451, 0.2018], ["O", "2a", 0.035, 0.2798, 0.2326], ["O", "2a", 0.1264, 0.5599, 0.4865], ["O", "2a", 0.2872, 0.5614, 0.0288], ["O", "2a", 0.3581, 0.1304, 0.7675], ["O", "2a", 0.3599, 0.5322, 0.3321], ["O", "2a", 0.4888, 0.1965, 0.1903]], "relaxed_in": "r²SCAN", "starting_structure": "a measured one from the Crystallography Open Database"}, "ground_state": {"method": "r²SCAN", "program": "our DFT code", "energy_above_hull_meV_per_atom": 21, "magnetic_order": "none"}, "notes_on_the_results": {"notes": ["The rest of the states lies in shells that aren't named, such as most elements' outer s, or in no orbital, as between the atoms. At the conduction-band bottom it is so large that the named shells are a poor description. Most metals' empty p shells aren't projected on, so their neighbours' counts and shares take in part of that weight."]}, "run_times": {"this_property": ["Our DFT code, r²SCAN single point with density of states (22 atoms, 60 k-points, 693-point k-mesh for the density of states): 68 s on 16 vCPUs (AMD EPYC)."]}}